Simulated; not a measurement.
{"formula": "RbTaOBr2Cl2", "space_group": "C2", "property": "orbital make-up of the electronic states", "method": {"name": "r²SCAN+rVV10, with Löwdin's projections of the states", "program": "our DFT code", "known_error": "In our tests on 61 crystals, our DFT code and VASP agreed within 0.05 eV on a centre and 1 point on a share nine times in ten, but another choice of orbitals often changes a share by 10 to 60% of itself, and typically moves a centre by 0.1 eV, or by 0.3 for an early metal's d and 0.7 for a metal's p."}, "notes": ["Our DFT code projects the states on free atoms' orbitals, made orthogonal by Löwdin's method, and our own script averages over energy, so counts and shares are approximate.", "A shell's centre is the mean energy of the middle 80% of its filled states, over all its element's atoms, and its marks are the means around their 10% and 90% points. Its count includes its share of the bonds, so a formally empty shell has one too.", "What a shell has below the lowest energy that is counted, as in the 2s bands of N, O and F, is left out, so its count can be short.", "Energies are from the valence-band top, and states are counted down to −12 eV, or −17 for Rb 4p. A shell may have gaps between its marks, so its centre is a mean and needn't be a level. Weight in a distant band can pull a mark far out, and the centre too.", "The shares of the highest filled and the lowest empty state are means over any states that are degenerate with them. Those within 0.3 eV can differ, since a flatter band nearby can outweigh that state.", "The rest of the states lies in shells that aren't named, such as most elements' outer s, or in no orbital, as between the atoms. Most metals' empty p shells aren't projected on, so their neighbours' counts and shares take in part of that weight.", "These states are calculated without spin–orbit coupling, which would split Br 4p, Rb 4p and Ta 5d.", "The remaining notes are on the crystal's structure and ground state.", "The gap of a halide in r²SCAN+rVV10 is typically 25 to 35% too narrow, by our tests.", "With spin–orbit coupling a gap in r²SCAN+rVV10 is usually too narrow, so it needn't be nearer the real one than the gap without."], "values": {"filled_shells": {"Rb 4p": {"electrons_per_atom": 6.0, "centre_eV": -9.14, "lower_mark_eV": -9.4, "upper_mark_eV": -9.1}, "Ta 5d": {"electrons_per_atom": 2.7, "centre_eV": -3.32, "lower_mark_eV": -4.7, "upper_mark_eV": -1.8}, "O 2p": {"electrons_per_atom": 4.8, "centre_eV": -3.08, "lower_mark_eV": -5.3, "upper_mark_eV": -1.0}, "Br 4p": {"electrons_per_atom": 5.4, "centre_eV": -1.3, "lower_mark_eV": -3.2, "upper_mark_eV": -0.3}, "Cl 3p": {"electrons_per_atom": 5.4, "centre_eV": -2.09, "lower_mark_eV": -3.8, "upper_mark_eV": -0.9}}, "shares_within_0.3_eV_of_the_valence_band_top_percent": {"Br 4p": 86, "Cl 3p": 6, "O 2p": 6, "Ta 5d": 1, "the rest": 1}, "shares_within_0.3_eV_of_the_conduction_band_bottom_percent": {"Ta 5d": 72, "Br 4p": 12, "Cl 3p": 11, "the rest": 5}, "shares_of_the_highest_filled_state_percent": {"Br 4p": 96, "O 2p": 2, "the rest": 1}, "shares_of_the_lowest_empty_state_percent": {"Ta 5d": 74, "Cl 3p": 11, "Br 4p": 9, "the rest": 7}}, "structure": {"cell": {"a": 12.955, "b": 3.917, "c": 7.636, "beta": 104.92}, "sites": [["Rb", "2a", 0, 0, 0], ["Ta", "2b", 0, 0.4613, 0.5], ["O", "2b", 0, 0.9956, 0.5], ["Br", "4c", 0.1468, 0.5036, 0.3358], ["Cl", "4c", 0.1325, 0.5025, 0.7836]], "relaxed_in": "r²SCAN+rVV10", "starting_structure": "a calculated one from the Open Quantum Materials Database"}, "ground_state": {"method": "r²SCAN+rVV10", "program": "our DFT code", "energy_above_hull_meV_per_atom": 23, "magnetic_order": "none"}, "notes_on_the_results": {"notes": ["The highest energy at which Rb 4p holds most of the states is −8.97 eV, and the next band begins 2.65 eV above that."]}, "run_times": {"this_property": ["Our DFT code, r²SCAN+rVV10 single point with density of states (7 atoms, 196 k-points, 1,800-point k-mesh for the density of states): 47 s on 16 vCPUs (Intel Xeon)."]}}